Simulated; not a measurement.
{"material": "amorphous ScTaO₄ on Si", "family": "amorphous insulators on silicon, germanium and other cubic channels", "design": {"channel": "Si", "host": "Sc", "guest": "Ta", "share": 0.5, "nitrogen": 0}, "what": "one periodic stack of amorphous ScTaO₄ and Si(001), with two interfaces", "formula": "Sc19Ta19O92Si88", "method": "A stack is periodic, with two abrupt interfaces on Si(001), and has no native oxide, interlayer, hydrogen or fixed charge. The insulator has just enough extra anions to take the electrons of the faces' cut bonds. The insulator was melted and quenched between the faces by the learned potential PET-MAD, with every mass set to 25 u, under restraints that keep the channel whole, its back bonds free of anions, the anions apart and the film unpolarised. Then r²SCAN relaxed it for up to about eight steps at one k-point, with the channel's inner planes held, and lined up the two sides by the potentials at their atoms. The insulator's edges are medians over 6 cells of the glass alone, which PET-MAD quenched and r²SCAN relaxed. They are from PBE0 with 1/ε∞ of exact exchange, in one snapshot of PET-MAD's zero-point and 300 K vibrations. The channel's edges are HSE06's at r²SCAN's lattice, with the valence edge raised as spin–orbit coupling raises r²SCAN's. The code is our DFT code, but for the channel's lattice and spin–orbit shift and the glass's ε∞, which are VASP's.", "check_against_measurements": {"summary": "This method failed its check, against internal photoemission from one group on 12 channels and photoemission from seven groups on silicon. Between channels, a change in the insulator's conduction edge over the channel's valence edge was 0.68 eV off (root mean square), where 0.5 was allowed and predicting no change gives 0.70. A change of insulator was 0.69 eV off for electrons, against 0.64, and 0.87 for holes, against 0.92. Without silica, both were about twice as far off as predicting no change. Against internal photoemission, the conduction edges of insulators other than silica lay 0.5 eV too low on silicon, on average, and 0.5 eV too high on germanium. Barriers for holes were 0.7 eV too high on average, and Al₂O₃'s and HfO₂'s on silicon 0.9 to 2.3 eV too high. Nine of the alloy channels weren't compared, SiGe among them. The channel's gap, which the barrier for electrons subtracts, is unchecked, as are the density, the permittivity and the bonds.", "properties": {}}, "caveats": ["The potential feels no long-range field, and it sets where the ions near the interface end up, and so the interface's dipole. Melting eight pairs again in r²SCAN moved their mean barriers by up to 0.7 eV, and the standard errors leave that out.", "A stack has a gap if r²SCAN gives it over 0.3 eV at its one k-point. The others are averaged in, and the mean is unsound if they are the majority.", "By our own rule, a cell is partly crystallised if its cations' strongest Bragg peak is over half a perfect crystal's. Glassy ones have 0.15 to 0.4 of it, and some lie between.", "The hybrid's gaps of these glasses can miss those of real films by about 2 eV either way. Silica's is 9.9 eV against a measured 8.9 (Afanas'ev and Stesmans, 2000)."], "against_photoemission": "This very pair wasn't compared. In the check's LaScO₃ on Si, the insulator's conduction edge over the channel's valence edge is 0.18 eV below one group's measured value, and the barrier for holes is within 0.1 eV of what follows from that group's gap of the insulator. In the check's Sc₂O₃ on Si, the insulator's conduction edge over the channel's valence edge is 0.33 eV below one group's measured value, and the barrier for holes is 0.51 eV above what follows from that group's gap of the insulator. In the check's Ta₂O₅ on Si, the barrier for holes is 0.53 eV above one group's measured value. This design may miss by another amount.", "this_stack": {"electron_barrier_ev": 0.678, "hole_barrier_ev": 3.951, "r2scan_gap_at_one_k_point_ev": 0.358}, "mean_of_all_stacks": {"electron_barrier_ev": 0.78, "hole_barrier_ev": 3.846, "percent_with_a_gap": 80.0}, "partly_crystallised": false, "strongest_bragg_peak_of_the_cations": 0.23, "mean_atom_of_the_channel_faces": {"bonds_to_insulator_anions": 2.0, "bonds_to_insulator_cations": 0.0, "bonds_along_the_face": 0.0, "share_with_under_four_bonds": 0.0}, "largest_force_left_ev_angstrom": 0.489, "quench_ps": 13.8, "structure_from_learned_potential": {"lattice_angstrom": [[10.88, 0.0, 0.0], [0.0, 10.88, 0.0], [0.0, 0.0, 33.405]], "sites_fractional": [["Si", 0.9944, 0.9818, 0.4041], ["Si", 0.2726, 0.2709, 0.4063], ["Si", 0.9429, 0.4431, 0.4138], ["Si", 0.2143, 0.7582, 0.4149], ["Si", 0.523, 0.0529, 0.4147], ["Si", 0.7363, 0.2436, 0.3996], ["Si", 0.4708, 0.48, 0.4059], ["Si", 0.7948, 0.77, 0.4156], ["Si", 0.1115, 0.3701, 0.3713], ["Si", 0.3812, 0.13, 0.3656], ["Si", 0.1222, 0.8694, 0.3624], ["Si", 0.3583, 0.6342, 0.3728], ["Si", 0.6144, 0.3791, 0.3632], ["Si", 0.8752, 0.1202, 0.365], ["Si", 0.6252, 0.8775, 0.3782], ["Si", 0.8732, 0.6157, 0.3705], ["Si", 0.0, 0.248, 0.3258], ["Si", 0.2523, 0.0006, 0.3261], ["Si", 0.9948, 0.7404, 0.3257], ["Si", 0.242, 0.5011, 0.3294], ["Si", 0.4984, 0.2502, 0.3231], ["Si", 0.7442, 0.9917, 0.3281], ["Si", 0.4979, 0.7534, 0.3318], ["Si", 0.7482, 0.5032, 0.326], ["Si", 0.125, 0.125, 0.285], ["Si", 0.375, 0.375, 0.285], ["Si", 0.125, 0.625, 0.285], ["Si", 0.375, 0.875, 0.285], ["Si", 0.625, 0.125, 0.285], ["Si", 0.875, 0.375, 0.285], ["Si", 0.625, 0.625, 0.285], ["Si", 0.875, 0.875, 0.285], ["Si", 0.0, 0.0, 0.2443], ["Si", 0.25, 0.25, 0.2443], ["Si", 0.0, 0.5, 0.2443], ["Si", 0.25, 0.75, 0.2443], ["Si", 0.5, 0.0, 0.2443], ["Si", 0.75, 0.25, 0.2443], ["Si", 0.5, 0.5, 0.2443], ["Si", 0.75, 0.75, 0.2443], ["Si", 0.125, 0.375, 0.2036], ["Si", 0.375, 0.125, 0.2036], ["Si", 0.125, 0.875, 0.2036], ["Si", 0.375, 0.625, 0.2036], ["Si", 0.625, 0.375, 0.2036], ["Si", 0.875, 0.125, 0.2036], ["Si", 0.625, 0.875, 0.2036], ["Si", 0.875, 0.625, 0.2036], ["Si", 0.0, 0.25, 0.1628], ["Si", 0.25, 0.0, 0.1628], ["Si", 0.0, 0.75, 0.1628], ["Si", 0.25, 0.5, 0.1628], ["Si", 0.5, 0.25, 0.1628], ["Si", 0.75, 0.0, 0.1628], ["Si", 0.5, 0.75, 0.1628], ["Si", 0.75, 0.5, 0.1628], ["Si", 0.125, 0.125, 0.1221], ["Si", 0.375, 0.375, 0.1221], ["Si", 0.125, 0.625, 0.1221], ["Si", 0.375, 0.875, 0.1221], ["Si", 0.625, 0.125, 0.1221], ["Si", 0.875, 0.375, 0.1221], ["Si", 0.625, 0.625, 0.1221], ["Si", 0.875, 0.875, 0.1221], ["Si", 0.0005, 0.0017, 0.0845], ["Si", 0.2539, 0.2506, 0.0808], ["Si", 0.0034, 0.4948, 0.0793], ["Si", 0.2535, 0.7463, 0.0815], ["Si", 0.5005, 0.9996, 0.0799], ["Si", 0.7526, 0.2485, 0.0817], ["Si", 0.4957, 0.5021, 0.0824], ["Si", 0.7519, 0.7457, 0.0821], ["Si", 0.1283, 0.3664, 0.0369], ["Si", 0.3852, 0.135, 0.0388], ["Si", 0.1278, 0.8798, 0.0463], ["Si", 0.3759, 0.6248, 0.0385], ["Si", 0.6215, 0.3735, 0.0448], ["Si", 0.8801, 0.1212, 0.0425], ["Si", 0.6231, 0.8651, 0.0413], ["Si", 0.8781, 0.6228, 0.0402], ["Si", 0.0324, 0.204, 0.9996], ["Si", 0.2461, 0.0095, 0.006], ["Si", 0.9821, 0.7818, 0.0067], ["Si", 0.2751, 0.4752, 0.9987], ["Si", 0.4969, 0.2798, 0.9953], ["Si", 0.768, 0.9768, 0.0059], ["Si", 0.5264, 0.7219, 0.9967], ["Si", 0.7283, 0.5097, 0.0054], ["O", 0.1138, 0.6913, 0.4424], ["O", 0.0167, 0.7069, 0.8884], ["O", 0.3697, 0.3777, 0.4203], ["Ta", 0.669, 0.6483, 0.6344], ["O", 0.5465, 0.8841, 0.7124], ["O", 0.3826, 0.9264, 0.5787], ["O", 0.7759, 0.7939, 0.6546], ["O", 0.0983, 0.8178, 0.5296], ["Ta", 0.0612, 0.0627, 0.918], ["O", 0.9226, 0.361, 0.5853], ["O", 0.3422, 0.9498, 0.9761], ["O", 0.6196, 0.6138, 0.6856], ["Sc", 0.9048, 0.5626, 0.858], ["O", 0.558, 0.2787, 0.95], ["Ta", 0.9932, 0.035, 0.8102], ["O", 0.0846, 0.0181, 0.4417], ["O", 0.2756, 0.6614, 0.5685], ["O", 0.1783, 0.9346, 0.9192], ["O", 0.3183, 0.9272, 0.7458], ["O", 0.2243, 0.7727, 0.8136], ["O", 0.24, 0.5222, 0.9526], ["O", 0.1282, 0.1982, 0.8891], ["O", 0.4325, 0.0424, 0.4542], ["O", 0.7548, 0.7583, 0.749], ["O", 0.9201, 0.5722, 0.6847], ["Ta", 0.8493, 0.7521, 0.7965], ["O", 0.7577, 0.4182, 0.9679], ["Ta", 0.4912, 0.0463, 0.8499], ["O", 0.7535, 0.5093, 0.7533], ["O", 0.7629, 0.6723, 0.8339], ["O", 0.1754, 0.0546, 0.6003], ["Sc", 0.1394, 0.9437, 0.7119], ["O", 0.7246, 0.3213, 0.698], ["O", 0.5994, 0.3566, 0.862], ["O", 0.0185, 0.4784, 0.7496], ["O", 0.4946, 0.0406, 0.6504], ["O", 0.5375, 0.5227, 0.4477], ["Ta", 0.4367, 0.0084, 0.7026], ["Sc", 0.9672, 0.4683, 0.6303], ["O", 0.9492, 0.061, 0.5532], ["Sc", 0.1557, 0.8187, 0.8691], ["O", 0.8323, 0.3398, 0.4221], ["O", 0.809, 0.7045, 0.4588], ["Sc", 0.8489, 0.1935, 0.5835], ["O", 0.8849, 0.1679, 0.8129], ["O", 0.3686, 0.9008, 0.8553], ["O", 0.9504, 0.3405, 0.6723], ["Ta", 0.553, 0.3162, 0.7018], ["O", 0.6297, 0.6136, 0.9903], ["Sc", 0.0025, 0.3238, 0.7917], ["O", 0.1291, 0.0885, 0.9815], ["O", 0.0345, 0.4751, 0.8948], ["Ta", 0.0854, 0.6066, 0.9324], ["O", 0.6251, 0.5036, 0.6043], ["Sc", 0.1899, 0.5893, 0.7991], ["O", 0.7291, 0.5225, 0.5152], ["O", 0.2072, 0.0309, 0.5167], ["Ta", 0.3479, 0.5395, 0.894], ["Sc", 0.7257, 0.882, 0.7051], ["O", 0.474, 0.7136, 0.779], ["O", 0.8771, 0.88, 0.9918], ["Ta", 0.2263, 0.2672, 0.8483], ["O", 0.6931, 0.2856, 0.5725], ["Ta", 0.1086, 0.6886, 0.57], ["O", 0.8371, 0.5999, 0.6109], ["Ta", 0.3775, 0.8414, 0.7934], ["O", 0.0646, 0.742, 0.9685], ["Sc", 0.7738, 0.4608, 0.5683], ["O", 0.5214, 0.0034, 0.9048], ["O", 0.2401, 0.1984, 0.4478], ["Ta", 0.3508, 0.0512, 0.6135], ["Sc", 0.9506, 0.7443, 0.6448], ["O", 0.2974, 0.3749, 0.8881], ["Sc", 0.5973, 0.6048, 0.7445], ["O", 0.9911, 0.5136, 0.968], ["O", 0.0398, 0.0838, 0.6927], ["O", 0.1218, 0.1752, 0.8094], ["O", 0.7897, 0.0462, 0.7148], ["O", 0.8874, 0.889, 0.4201], ["Sc", 0.9769, 0.6456, 0.4788], ["O", 0.7751, 0.2588, 0.9038], ["O", 0.3417, 0.5698, 0.8411], ["Ta", 0.0904, 0.9742, 0.5585], ["O", 0.78, 0.4998, 0.899], ["O", 0.8416, 0.1347, 0.6377], ["Sc", 0.9109, 0.3874, 0.9322], ["O", 0.4884, 0.431, 0.5365], ["O", 0.9074, 0.2708, 0.7424], ["O", 0.0662, 0.9844, 0.8587], ["O", 0.6372, 0.1527, 0.4244], ["O", 0.8637, 0.9112, 0.8164], ["Ta", 0.8699, 0.4364, 0.72], ["Sc", 0.5251, 0.3371, 0.5894], ["O", 0.4846, 0.164, 0.7236], ["O", 0.9954, 0.6616, 0.8054], ["O", 0.989, 0.2275, 0.9533], ["O", 0.4944, 0.3393, 0.6518], ["O", 0.9797, 0.4816, 0.4583], ["Sc", 0.098, 0.6125, 0.7097], ["O", 0.5082, 0.9648, 0.8001], ["Sc", 0.7555, 0.2728, 0.8425], ["O", 0.0106, 0.5897, 0.5393], ["Ta", 0.2512, 0.0289, 0.4627], ["O", 0.0858, 0.6122, 0.6256], ["O", 0.5175, 0.6948, 0.5195], ["O", 0.6537, 0.1077, 0.8515], ["Ta", 0.5653, 0.5408, 0.5031], ["O", 0.4027, 0.1937, 0.5908], ["O", 0.4824, 0.7615, 0.9529], ["O", 0.2312, 0.6209, 0.7451], ["O", 0.2825, 0.9995, 0.6724], ["Ta", 0.6383, 0.4029, 0.9132], ["O", 0.8987, 0.0226, 0.9144], ["O", 0.0567, 0.7871, 0.694], ["Ta", 0.893, 0.1644, 0.6902], ["O", 0.0552, 0.9607, 0.7653], ["O", 0.3747, 0.1749, 0.8413], ["Sc", 0.3837, 0.8816, 0.9244], ["O", 0.3815, 0.3747, 0.9899], ["O", 0.5488, 0.7442, 0.6122], ["Sc", 0.4315, 0.7549, 0.5675], ["O", 0.2792, 0.8643, 0.4432], ["O", 0.701, 0.0456, 0.9697], ["O", 0.0387, 0.8388, 0.6], ["O", 0.5089, 0.4419, 0.7354], ["O", 0.5076, 0.5247, 0.9145], ["O", 0.1668, 0.4023, 0.8177], ["O", 0.2546, 0.6932, 0.9052], ["Sc", 0.7152, 0.081, 0.9137], ["O", 0.8836, 0.4028, 0.8281]]}, "structure_after_r2scan": {"lattice_angstrom": [[10.88, 0.0, 0.0], [0.0, 10.88, 0.0], [0.0, 0.0, 33.405]], "sites_fractional": [["Si", 0.9894, 0.977, 0.4024], ["Si", 0.275, 0.2731, 0.4039], ["Si", 0.9419, 0.4429, 0.4103], ["Si", 0.2106, 0.7574, 0.4123], ["Si", 0.5224, 0.0532, 0.4116], ["Si", 0.7349, 0.2432, 0.397], ["Si", 0.4742, 0.4801, 0.4037], ["Si", 0.7851, 0.7688, 0.4125], ["Si", 0.1117, 0.3699, 0.3702], ["Si", 0.3805, 0.131, 0.3638], ["Si", 0.1198, 0.8694, 0.3608], ["Si", 0.3582, 0.6342, 0.3726], ["Si", 0.6142, 0.3792, 0.3613], ["Si", 0.8748, 0.1186, 0.3643], ["Si", 0.622, 0.8787, 0.3767], ["Si", 0.8705, 0.6163, 0.3691], ["Si", 0.9996, 0.2469, 0.3253], ["Si", 0.2514, 0.0002, 0.3253], ["Si", 0.9935, 0.739, 0.3247], ["Si", 0.2426, 0.501, 0.3289], ["Si", 0.4985, 0.2503, 0.3219], ["Si", 0.7439, 0.9914, 0.3273], ["Si", 0.4969, 0.7531, 0.3309], ["Si", 0.7482, 0.5027, 0.3247], ["Si", 0.125, 0.125, 0.285], ["Si", 0.375, 0.375, 0.285], ["Si", 0.125, 0.625, 0.285], ["Si", 0.375, 0.875, 0.285], ["Si", 0.625, 0.125, 0.285], ["Si", 0.875, 0.375, 0.285], ["Si", 0.625, 0.625, 0.285], ["Si", 0.875, 0.875, 0.285], ["Si", 0.0, 0.0, 0.2443], ["Si", 0.25, 0.25, 0.2443], ["Si", 0.0, 0.5, 0.2443], ["Si", 0.25, 0.75, 0.2443], ["Si", 0.5, 0.0, 0.2443], ["Si", 0.75, 0.25, 0.2443], ["Si", 0.5, 0.5, 0.2443], ["Si", 0.75, 0.75, 0.2443], ["Si", 0.125, 0.375, 0.2036], ["Si", 0.375, 0.125, 0.2036], ["Si", 0.125, 0.875, 0.2036], ["Si", 0.375, 0.625, 0.2036], ["Si", 0.625, 0.375, 0.2036], ["Si", 0.875, 0.125, 0.2036], ["Si", 0.625, 0.875, 0.2036], ["Si", 0.875, 0.625, 0.2036], ["Si", 0.0, 0.25, 0.1628], ["Si", 0.25, 0.0, 0.1628], ["Si", 0.0, 0.75, 0.1628], ["Si", 0.25, 0.5, 0.1628], ["Si", 0.5, 0.25, 0.1628], ["Si", 0.75, 0.0, 0.1628], ["Si", 0.5, 0.75, 0.1628], ["Si", 0.75, 0.5, 0.1628], ["Si", 0.125, 0.125, 0.1221], ["Si", 0.375, 0.375, 0.1221], ["Si", 0.125, 0.625, 0.1221], ["Si", 0.375, 0.875, 0.1221], ["Si", 0.625, 0.125, 0.1221], ["Si", 0.875, 0.375, 0.1221], ["Si", 0.625, 0.625, 0.1221], ["Si", 0.875, 0.875, 0.1221], ["Si", 0.0012, 0.0002, 0.084], ["Si", 0.2553, 0.251, 0.0804], ["Si", 0.0038, 0.4958, 0.079], ["Si", 0.2528, 0.7461, 0.0811], ["Si", 0.5006, 0.9998, 0.0797], ["Si", 0.7528, 0.2484, 0.0815], ["Si", 0.4964, 0.5011, 0.082], ["Si", 0.7524, 0.7457, 0.0813], ["Si", 0.1303, 0.3679, 0.0359], ["Si", 0.3867, 0.1365, 0.0379], ["Si", 0.1261, 0.8769, 0.0446], ["Si", 0.378, 0.6261, 0.0378], ["Si", 0.623, 0.3739, 0.0436], ["Si", 0.8805, 0.1211, 0.0419], ["Si", 0.6228, 0.8661, 0.0404], ["Si", 0.8812, 0.6245, 0.0386], ["Si", 0.0343, 0.2039, 0.9999], ["Si", 0.2467, 0.0084, 0.0066], ["Si", 0.9809, 0.7842, 0.003], ["Si", 0.2791, 0.4772, 0.998], ["Si", 0.4967, 0.2831, 0.9943], ["Si", 0.7686, 0.9775, 0.0053], ["Si", 0.5283, 0.7214, 0.9958], ["Si", 0.7296, 0.5123, 0.0049], ["O", 0.1046, 0.6921, 0.4384], ["O", 0.0357, 0.7018, 0.8785], ["O", 0.374, 0.3776, 0.4187], ["Ta", 0.6864, 0.6623, 0.6286], ["O", 0.5519, 0.9012, 0.705], ["O", 0.4093, 0.9493, 0.5735], ["O", 0.8022, 0.7985, 0.6488], ["O", 0.0896, 0.8324, 0.5245], ["Ta", 0.0645, 0.0714, 0.9182], ["O", 0.9259, 0.3613, 0.5817], ["O", 0.3387, 0.9404, 0.9768], ["O", 0.623, 0.6511, 0.6799], ["Sc", 0.9044, 0.5594, 0.8571], ["O", 0.5626, 0.2772, 0.9489], ["Ta", 0.0039, 0.044, 0.8068], ["O", 0.083, 0.0168, 0.4389], ["O", 0.2959, 0.6908, 0.5595], ["O", 0.1865, 0.9472, 0.916], ["O", 0.3262, 0.9408, 0.7412], ["O", 0.2334, 0.782, 0.8098], ["O", 0.2439, 0.5347, 0.9519], ["O", 0.1247, 0.2084, 0.888], ["O", 0.4312, 0.0405, 0.4508], ["O", 0.7532, 0.7695, 0.7443], ["O", 0.95, 0.5719, 0.681], ["Ta", 0.8583, 0.7589, 0.789], ["O", 0.7613, 0.4218, 0.9666], ["Ta", 0.4894, 0.0556, 0.85], ["O", 0.7626, 0.5238, 0.7426], ["O", 0.7823, 0.674, 0.8278], ["O", 0.1865, 0.0637, 0.5957], ["Sc", 0.1477, 0.9572, 0.7064], ["O", 0.7243, 0.323, 0.6944], ["O", 0.607, 0.3603, 0.8614], ["O", 0.0171, 0.4655, 0.7471], ["O", 0.5009, 0.0686, 0.6462], ["O", 0.5511, 0.5239, 0.4438], ["Ta", 0.4423, 0.0265, 0.6978], ["Sc", 0.9866, 0.4707, 0.6247], ["O", 0.9509, 0.0699, 0.5505], ["Sc", 0.1678, 0.8307, 0.8664], ["O", 0.8301, 0.3409, 0.419], ["O", 0.7877, 0.6982, 0.4554], ["Sc", 0.8451, 0.1971, 0.58], ["O", 0.889, 0.1713, 0.8101], ["O", 0.3702, 0.9112, 0.8522], ["O", 0.9448, 0.3403, 0.6653], ["Ta", 0.5531, 0.3304, 0.6969], ["O", 0.6332, 0.6153, 0.988], ["Sc", 0.0039, 0.327, 0.7887], ["O", 0.1316, 0.0889, 0.9806], ["O", 0.035, 0.476, 0.8935], ["Ta", 0.0913, 0.612, 0.9293], ["O", 0.6348, 0.5115, 0.604], ["Sc", 0.2225, 0.5935, 0.8012], ["O", 0.7573, 0.5407, 0.5141], ["O", 0.2109, 0.0355, 0.5142], ["Ta", 0.3608, 0.5509, 0.8962], ["Sc", 0.7297, 0.8832, 0.6972], ["O", 0.4788, 0.7304, 0.7739], ["O", 0.8742, 0.8809, 0.9885], ["Ta", 0.2259, 0.2803, 0.8491], ["O", 0.6917, 0.2933, 0.5691], ["Ta", 0.1257, 0.6994, 0.5618], ["O", 0.8503, 0.597, 0.6081], ["Ta", 0.3835, 0.8579, 0.7894], ["O", 0.0544, 0.7517, 0.9611], ["Sc", 0.778, 0.4634, 0.5662], ["O", 0.5205, 0.007, 0.9039], ["O", 0.2397, 0.1973, 0.4445], ["Ta", 0.3613, 0.0699, 0.6077], ["Sc", 0.9794, 0.7439, 0.6416], ["O", 0.2974, 0.3915, 0.8877], ["Sc", 0.6044, 0.6214, 0.7381], ["O", 0.9984, 0.5215, 0.9657], ["O", 0.0434, 0.0879, 0.6832], ["O", 0.1273, 0.1883, 0.8081], ["O", 0.798, 0.0419, 0.7104], ["O", 0.8851, 0.882, 0.4194], ["Sc", 0.9669, 0.6427, 0.4747], ["O", 0.7819, 0.2613, 0.9027], ["O", 0.3667, 0.5791, 0.8428], ["Ta", 0.0928, 0.9836, 0.5554], ["O", 0.7857, 0.5028, 0.8979], ["O", 0.8319, 0.1359, 0.6338], ["Sc", 0.9168, 0.3913, 0.9327], ["O", 0.5173, 0.4661, 0.5322], ["O", 0.9123, 0.2667, 0.7369], ["O", 0.0718, 0.9909, 0.8552], ["O", 0.6358, 0.1532, 0.422], ["O", 0.8777, 0.9151, 0.8097], ["Ta", 0.8788, 0.4335, 0.7135], ["Sc", 0.5274, 0.3574, 0.5843], ["O", 0.4812, 0.1831, 0.7201], ["O", 0.0112, 0.6782, 0.7844], ["O", 0.9916, 0.2291, 0.9531], ["O", 0.4945, 0.3556, 0.647], ["O", 0.9787, 0.4798, 0.4551], ["Sc", 0.0792, 0.6348, 0.7255], ["O", 0.5088, 0.9821, 0.7983], ["Sc", 0.7598, 0.2719, 0.8421], ["O", 0.0363, 0.5946, 0.531], ["Ta", 0.2497, 0.0282, 0.4596], ["O", 0.0976, 0.6166, 0.614], ["O", 0.5412, 0.7216, 0.5101], ["O", 0.6551, 0.1115, 0.851], ["Ta", 0.597, 0.5673, 0.4963], ["O", 0.4026, 0.2155, 0.5846], ["O", 0.4834, 0.7574, 0.9511], ["O", 0.2386, 0.6031, 0.7456], ["O", 0.2916, 0.012, 0.6669], ["Ta", 0.6451, 0.4015, 0.9134], ["O", 0.9043, 0.0284, 0.9119], ["O", 0.0706, 0.7962, 0.6921], ["Ta", 0.8941, 0.1638, 0.6852], ["O", 0.0717, 0.9831, 0.7605], ["O", 0.3741, 0.1868, 0.843], ["Sc", 0.3844, 0.8825, 0.9252], ["O", 0.3834, 0.3784, 0.9844], ["O", 0.5837, 0.7613, 0.5999], ["Sc", 0.4549, 0.7786, 0.558], ["O", 0.2772, 0.8622, 0.4408], ["O", 0.7023, 0.0462, 0.9684], ["O", 0.0578, 0.8453, 0.5964], ["O", 0.515, 0.4611, 0.7289], ["O", 0.5191, 0.5256, 0.9157], ["O", 0.1672, 0.4151, 0.8176], ["O", 0.2649, 0.7049, 0.9037], ["Sc", 0.7164, 0.0838, 0.9135], ["O", 0.8832, 0.4061, 0.8248]]}, "definitions": "The barrier for holes is the channel's valence edge less the insulator's, and that for electrons is the insulator's conduction edge less the channel's. By our own rule, the glass's valence edge passes over one filled level for every 20 anions, which in oxides usually puts it 0.2 to 0.7 eV under the highest, and with nitrogen can put it further. Its conduction edge passes over up to as many empty levels that are spread over fewer than ten atoms.", "run_times": ["r²SCAN and HSE06 on the channel's crystal in our DFT code (8 atoms): 26 s on 16 vCPUs (Intel Xeon).", "melt, quench and vibrations of the glass with PET-MAD, 6 runs (102 atoms): 1,487 to 1,581 s each on 4 vCPUs (AMD EPYC).", "r²SCAN relaxation of the glass in our DFT code, 6 runs (102 atoms): 207 to 460 s each on 16 vCPUs (AMD EPYC).", "levels of the glass in our DFT code, once with HSE06 and twice with dielectric-dependent PBE0, 6 runs (102 atoms): 228 to 411 s each on 16 vCPUs (AMD EPYC).", "melt and quench of the insulator on the channel with PET-MAD, 10 runs (218 atoms): 449 to 1,263 s each on 16 vCPUs (AMD EPYC, Intel Xeon).", "r²SCAN relaxation of the stack in our DFT code, 10 runs (218 atoms): 136 to 573 s each on 16 vCPUs (AMD EPYC, Intel Xeon)."]}